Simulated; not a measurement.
{"formula": "V3W2", "space_group": "C2/m", "property": "optical response and colour of a metal", "method": {"name": "r²SCAN", "program": "dft", "known_error": "In our tests on 21 metals, its reflectance near 633 nm missed the measured one by 4 percentage points in the median, but by 19 to 28 in copper, TiN and AuAl₂, and in an earlier test by 38 in VN."}, "notes": ["The spectrum is that of independent particles, without local fields or spin–orbit coupling. The free electrons' damping isn't calculated, but taken as 0.1 eV. The transitions between bands are smeared by 0.1 eV, and their lifetimes, which would smooth peaks and dips, are left out.", "A reflectance is a flat surface's at normal incidence, and the colour is that of its mirror reflection in daylight. They and ε are means over polarisations. The film is free-standing and has that mean ε, and the sunlight is AM1.5G. The sphere is far smaller than the wavelength, and a value for a range is a mean over photon energy. The dip is the lowest clear local minimum from 390 to 750 nm, and its place is only rough.", "The lowest plasmon is taken as the first energy at which ε₁ rises through zero with an ε₂ under 2, or under 5 if that zero is sharp. The strongest peak of energy loss can lie far higher. Over 8 eV ε₁ often grazes zero, so the plasmon can be many eV wide, and another zero could have counted. Its energy hasn't been tested against measurement."], "values": {"unscreened_plasma_energy_of_free_electrons_eV": 5.74, "least_unscreened_plasma_energy_over_polarisations_eV": 5.47, "polarisation_of_plasmon_and_onset": "in the direction in which the crystal conducts best", "lowest_plasmon_eV": 10.76, "interband_onset_eV": null, "reflectance_percent": {"450 nm": 54, "550 nm": 56, "633 nm": 57, "650 nm": 58}, "permittivity_at_633_nm": {"ε1": -0.1, "ε2": 25}, "dip_in_reflectance": {"wavelength_nm": 410, "reflectance_percent": 52}, "interband_ε2": {"0.5 eV": 81, "0.75 eV": 36, "1 eV": 25, "1.25 eV": 24, "1.5 eV": 26, "2 eV": 24, "3 eV": 20, "5 eV": 18}, "plasmonic_quality_−ε1/ε2_at_633_nm": 0.0, "colour_CIELAB": {"L*": 80, "a*": 0, "b*": 2, "C*": 2}, "sunlight_absorbed_by_an_opaque_piece_percent": 36, "daylight_through_a_10_nm_film_percent": 18, "width_of_hyperbolic_range_eV": 0.0, "absorption_of_a_small_sphere_in_water_um2_per_um3": {"400 to 700 nm": 11, "700 to 1350 nm": 4.8}, "mean_interband_ε2_from_800_to_2500_nm": 32}, "structure": {"cell": {"a": 12.638, "b": 4.261, "c": 5.367, "beta": 98.75}, "sites": [["V", "4i", 0.0999, 0, 0.4474], ["V", "4i", 0.0999, 0, 0.9495], ["V", "4i", 0.2988, 0, 0.8493], ["W", "4i", 0.2984, 0, 0.3462], ["W", "4i", 0.4998, 0, 0.2483]], "relaxed_in": "r²SCAN", "starting_structure": "a calculated one from the Alexandria database"}, "ground_state": {"method": "r²SCAN", "program": "dft", "energy_above_hull_meV_per_atom": 5, "magnetic_order": "none"}, "notes_on_the_results": {"notes": ["The free electrons' plasma energy is 5.74 eV (6.2 at 23° from c, 5.5 at 32° from a and 5.5 along b). The plasmon is given for light polarised in the direction in which the crystal conducts best. That polarisation's ε₁ first rises through zero at 1.88 eV, but with an ε₂ of 24 that is too damped to count as a plasmon. The lowest zero that is sharp, or has little loss, is the plasmon at 10.76 eV.", "For light polarised in the direction in which the crystal conducts best, the ε₂ of the transitions between bands is already over 1 at 0.3 eV, the lowest energy that is looked at, so no onset is given. A clear window, in which it stays under 1 just above the plasmon, is looked for only where the plasmon lies under 5 eV.", "At 633 nm, by axis, ε is −0.83 + 27i along b, −0.03 + 25i at 30° from a and 0.57 + 23i at 22° from c. Depending on the polarisation, the reflectance runs from 56 to 59%, a contrast of 3 points.", "The absorption of a small sphere of it in water has no strong, clear peak between 0.5 and 5 eV, but rises to 25 μm² per μm³ by 5 eV. The sphere's plasmon needs ε₁ near −3.5 and a small ε₂.", "From 3.87 eV to 4.22 eV, ε₁ is negative for one polarisation and positive for another, and that is the widest of several such stretches. But to count as hyperbolic it has to be larger in size than ε₂ in both, and no such range is 0.05 eV wide. Within that stretch it comes nearest at 4.14 eV, where ε is −0.91 + 22i nearly perpendicular to the bc plane and 0.95 + 22i at 5° from c."]}, "run_times": {"this_property": ["r²SCAN single point with independent-particle optics (10 atoms, 420 k-points, 95 empty bands): 60 min on 4 vCPUs (AMD EPYC)."]}}